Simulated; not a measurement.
{"formula": "Cs2GeSe3", "space_group": "C2/m", "property": "electric field gradients and quadrupole couplings", "method": {"name": "r²SCAN+rVV10", "program": "dft", "known_error": "In our tests on 74 crystals, 83 quadrupole couplings of various elements lay typically 10% from the measured ones, and within 25% four times in five, though small ones can be far off."}, "notes": ["The gradients are for atoms at rest. Vzz is the tensor's principal value of largest size. A coupling is the size of eQVzz/h, for the isotope's tabulated quadrupole moment Q (Stone, IAEA, INDC(NDS)-0833, 2021). A site's number counts its element's sites in the structure's order.", "The remaining notes are on the crystal's structure and ground state.", "The gap in r²SCAN+rVV10 is typically 20 to 30% too narrow, by our tests."], "caution": "The crystal's structure or ground state is in some doubt; see the notes after the results.", "values": {"sites": {"Cs1": {"Vzz_1e21_V_per_m2": 7.83, "asymmetry": 0.07, "Vzz_axis": "at 42° to its shortest bond (to Se)", "isotope": "133Cs", "quadrupole_coupling_size_MHz": 0.65, "highest_NQR_line_MHz": 0.139}, "Cs2": {"Vzz_1e21_V_per_m2": 5.78, "asymmetry": 0.06, "Vzz_axis": "at 48° to its shortest bond (to Se)", "isotope": "133Cs", "quadrupole_coupling_size_MHz": 0.479, "highest_NQR_line_MHz": 0.103}, "Ge": {"Vzz_1e21_V_per_m2": -8.19, "asymmetry": 0.78, "isotope": "73Ge", "quadrupole_coupling_size_MHz": 38.8, "highest_NQR_line_MHz": 6.15}, "Se1": {"Vzz_1e21_V_per_m2": -33.4, "asymmetry": 0.5}, "Se2": {"Vzz_1e21_V_per_m2": 38.8, "asymmetry": 0.15}, "Se3": {"Vzz_1e21_V_per_m2": 40.6, "asymmetry": 0.11}}}, "structure": {"cell": {"a": 14.064, "b": 7.387, "c": 10.24, "beta": 123.51}, "sites": [["Cs", "4i", 0.0847, 0, 0.3615], ["Cs", "4i", 0.2992, 0, 0.1783], ["Ge", "4i", 0.3844, 0, 0.8168], ["Se", "4g", 0, 0.2584, 0], ["Se", "4i", 0.2052, 0, 0.7722], ["Se", "4i", 0.3941, 0, 0.6]], "relaxed_in": "r²SCAN+rVV10", "starting_structure": "a calculated one from the Open Quantum Materials Database"}, "ground_state": {"method": "r²SCAN+rVV10", "program": "dft", "energy_above_hull_meV_per_atom": 0, "magnetic_order": "none"}, "notes_on_the_results": {"notes": ["The remaining notes are on the crystal's structure and ground state.", "The crystal's relaxation began in space group P-1 with 12 atoms in the primitive cell, and ended within 0.03 Å of the higher symmetry of space group C2/m.", "Learned potentials relaxed some other structures of this formula and put them higher, and DFT didn't calculate them, so one may still be lower."]}, "run_times": {"this_property": ["r²SCAN+rVV10 single point with electric field gradients (12 atoms, 100 k-points): 24 s on 16 vCPUs (Intel Xeon)."]}}